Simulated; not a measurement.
{"step": "H2O* + O* → 2 OH*", "face": "δ-Ni₂Si(100)", "about": "Part of a network of reactions for the thermal atomic layer deposition of Ni2Si on itself. The slab was cut from the crystal at rev-vdW-DF2's lattice (a = 5.016, b = 3.715, c = 7.040 Å), and is 6.9 Å thick, with its lowest 44% of atoms held and Ni outermost. In rev-vdW-DF2 it had the lowest surface energy, by only 1 to 3%, of 57 endings of 9 low-index faces that aren't polar, each in its smallest cell, at chemical potentials midway between those of the film's equilibria with its two neighbouring solids. In rev-vdW-DF2's tests of this slab with Cl, CO and an adatom, a finer k-mesh than the energies' moved an energy of adsorption by up to 0.007 eV (0.5%), a wider cell (where the site was the same) by 0.009 eV (0.7%), and more held layers by 0.07 eV (5.0%), where the percentages are of those energies' mean size. The film is taken to be this form of the crystal, though it may grow in another, or be amorphous.", "method": "Plane-wave PAW DFT in our DFT code. rev-vdW-DF2 made the structures and vibrations, from starts that learned potentials proposed, and r²SCAN+rVV10, optB88-vdW and RPBE are single points on those structures. optB88-vdW is close kin to rev-vdW-DF2, so their agreement shows little, and RPBE has no dispersion, so it binds large fragments too weakly. A star marks what is adsorbed. Each fragment is alone in its cell on a clean face, where a film that grows is crowded and rough. Energies are electronic, with no zero-point energy unless they say so. The slab is Ni48Si24, with its lowest 32 atoms held, in a cell of 1.05 nm² by 22.5 Å, with a dipole correction. Its k-mesh is 2×2 shifted for structures and 3×3 for energies, which are extrapolated from a Gaussian smearing of 0.2 eV. Each energy had a search for lower electronic states. rev-vdW-DF2's also tested for a magnet, and the other methods have spin only where it found one. Wavenumbers are with the slab held still, so by the reduced mass the stretch of a bond to one of its atoms is too low, by up to about half where that atom is much the lighter. Reactants and products are each at their lowest found, and apart, from runs that aren't among those timed here. Atoms count as bonded within 1.22 times the sum of their covalent radii plus 0.1 Å, and hollows of different stacking aren't told apart.", "search": "The learned potential PET-MAD began 18 scans and 40 guesses with the bonds half made, and refined the lowest, which it also tried at 24 other places. Another learned potential climbed from 32 copies of the lowest tops. DFT tried 2 of the lowest paths, and a lower one may exist. Moves between sites and conformers are taken to be faster than the step. One calculator jumped between all these structures, which is the likely cause of any warning on its trajectory's energy.", "known_errors": ["Against 15 barriers of small molecules on Ru, Rh, Ir and NiAl, derived from measurements (three are those of functionals that match molecular beams, one of them RPBE), the mean absolute error was 0.41 eV (46% of the mean size) in rev-vdW-DF2, 0.50 (55%) in r²SCAN+rVV10, 0.35 (39%) in optB88-vdW and 0.16 (18%) in RPBE. On average rev-vdW-DF2 put the 7 from the gas 0.56 eV (77%) too low, the 5 splittings on the surface 0.29 eV (31%) too low and the 3 recombinations 0.28 eV (22%) too high. In rev-vdW-DF2, 29 differences between them of over 0.2 eV (0.87 on average) were 58% off, and 86% had the right sign. So rev-vdW-DF2 missed our pass mark (0.2 eV and 25%, with differences under 50% off and 85% right in sign). RPBE met it. Trends between faces are barely tested. No measured case had a halogen, a precursor or a large ligand, or was on Mo or a silicide.", "A random 162 steps were searched again on PET-MAD alone, about three times as hard and from another seed. In rev-vdW-DF2 its top was over 0.1 eV lower (about 14% of a typical barrier) in 24, and that much higher in 11. Only 10 of the lower ones were converged saddles that lead to the products, and those were at most 0.5 eV lower.", "As a test of the program alone, VASP made r²SCAN+rVV10 single points on the same structures for 1099 steps of smaller fragments without spin. Its barriers differed from our DFT code's by a mean 0.004 eV (0.6% of their mean size), and by at most 0.03."], "outcome": "The top is a saddle that was converged on DFT's forces, with a negative curvature along its mode. DFT relaxations from its two sides gave the structures before and after it. Those could stop at 0.05 eV/Å, so either may be a shelf and no true minimum.", "reaction_energy_eV": {"rev-vdW-DF2": -0.39, "r²SCAN+rVV10": -0.44, "optB88-vdW": -0.38, "RPBE": -0.24, "range": "0.20 eV, 55% of their mean size (0.06 eV without RPBE)", "signs": "agree"}, "in_rev-vdW-DF2": {"apart": {"H2O*": "O to 1 Ni", "O*": "O to 1 Ni and 1 Si", "OH*": "O to 1 Ni and 1 Si"}, "along_the_path": {"before": {"eV_against_the_top_on_the_structures_mesh": -0.21, "parting_O1–H3_Å": 1.02, "forming_H3–O4_Å": 1.68, "bonded": "O to 1 Ni; O to 1 Ni and 1 Si"}, "top": {"eV_against_the_top_on_the_structures_mesh": 0.0, "parting_O1–H3_Å": 1.13, "forming_H3–O4_Å": 1.35, "bonded": "O to 1 Ni and 1 Si (×2)"}, "after": {"eV_against_the_top_on_the_structures_mesh": -0.7, "parting_O1–H3_Å": 2.42, "forming_H3–O4_Å": 0.98, "bonded": "O to 1 Ni and 1 Si (×2)"}}, "at_the_top": {"bonds_to_the_slab_Å": {"O1–Ni(s)": [2.17], "O1–Si(s)": [2.23], "O4–Si(s)": [1.66], "O4–Ni(s)": [1.98]}, "own_bonds_Å": {"O1–H2": 0.97, "O1–H3": 1.13}, "bader_charge_e": -1.38, "bader_charges_e": {"O1": -1.19, "H2": 0.57, "H3": 0.63, "O4": -1.38}, "work_function_eV": {"clean": 4.95, "with_it": 4.61}, "d_band_centre_of_the_bonded_atoms_when_clean_eV": -1.63, "largest_move_of_a_slab_atom_Å": 0.21, "wavenumbers_cm-1": "372i 134 190 331 356 385 557 718 1034 1176 1572 3649", "structure_Å": "O1 0.00 0.00 1.07; H2 0.22 -0.27 1.98; H3 -0.77 0.83 1.02; O4 -1.66 1.79 0.71; Si(s) 1.38 0.29 -0.65; Ni(s) -0.26 -1.39 -0.57; Si(s) -1.16 2.82 -0.48; Ni(s) -2.85 1.00 -0.66"}}, "run_times": ["a search for a fragment's poses with the learned potential PET-MAD (75 atoms): 188 s on 16 vCPUs (AMD EPYC).", "a search for a step's saddles with the learned potential PET-MAD (76 atoms): 2,491 s on 16 vCPUs (AMD EPYC).", "rev-vdW-DF2 search for a saddle and its ends in our DFT code, with the learned potential PET-MAD choosing the steps (76 atoms): 1,719 s on 16 vCPUs (AMD EPYC).", "rev-vdW-DF2 relaxation of a slab in our DFT code (72 atoms): 23 s on 16 vCPUs (AMD EPYC).", "rev-vdW-DF2 single point on a slab in our DFT code, with a search for lower electronic states, 3 runs (72 to 76 atoms): 21 to 205 s each on 16 vCPUs (AMD EPYC).", "r²SCAN+rVV10 single point on a slab in our DFT code, with a search for lower electronic states, 2 runs (72 to 76 atoms): 89 to 96 s each on 16 vCPUs (AMD EPYC).", "optB88-vdW single point on a slab in our DFT code, with a search for lower electronic states, 2 runs (72 to 76 atoms): 32 to 35 s each on 16 vCPUs (AMD EPYC).", "RPBE single point on a slab in our DFT code, with a search for lower electronic states, 2 runs (72 to 76 atoms): 26 to 29 s each on 16 vCPUs (AMD EPYC).", "searches for saddles and their ends with a learned potential, and not DFT (76 atoms): 31 s on one shared H100.", "rev-vdW-DF2 force constants of an adsorbate by finite differences in our DFT code (76 atoms): 248 s on 16 vCPUs (AMD EPYC)."]}